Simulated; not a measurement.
{"formula": "ScCoRu2C", "space_group": "P4/mmm", "property": "relaxed structure and formation energy", "method": {"name": "r²SCAN", "program": "dft", "known_error": "On magnetic metals in our tests, it missed measured formation enthalpies by 0.08 eV per atom and volumes by 2% on average. Its competing phases and elements may have used one too. Put on one zero, their energies agreed within 0.13 meV per atom in nine of ten, but about one magnetic run in fifty ended in another state."}, "notes": ["A learned potential took the relaxation's first steps, and DFT finished it. No distortion of lower symmetry was looked for, except any that an order of spins or orbitals brings, so the crystal may be unstable against one.", "The hull is built from a list of measured and predicted phases of these elements, in the same method. Most of those were relaxed by a learned potential and then loosely by DFT, which in a few left the potential's cell as it was.", "In our tests the cohesive energies of 22 transition metals missed by 0.4 eV per atom on average, and a compound carries its elements' errors in proportion.", "The states at the Fermi level are averaged over about 0.1 eV.", "Our list of phases has no other structure of this formula, so none was compared.", "r²SCAN puts the magnetic metals Cr, Fe and Co too low in energy beside many of their compounds, so one that has been made can seem unstable, most of all where that element is among its competing phases. In our tests, the formation energies of CoSb, Co₂P, Zr₂Co, HfCo₂, FeGe, FeSi and Cr₃Si lay about 0.1 to 0.2 eV per atom above measured ones, but those of Pt's alloys with Cr or Fe (CrPt₃, FePt, FePt₃ and Fe₃Pt) lay about as far below."], "caution": "Some of these results are doubtful; see the notes after them.", "structure": {"cell": {"a": 4.082, "c": 3.792}, "sites": [["Sc", "1a", 0, 0, 0], ["Co", "1c", 0.5, 0.5, 0], ["Ru", "2e", 0, 0.5, 0.5], ["C", "1d", 0.5, 0.5, 0.5]], "relaxed_in": "r²SCAN", "before_relaxation": {"source": "a calculated one from the Open Quantum Materials Database", "space_group": "P4/mmm", "cell": {"a": 4.095, "c": 3.801}, "sites": [["Sc", "1a", 0, 0, 0], ["Co", "1c", 0.5, 0.5, 0], ["Ru", "2e", 0, 0.5, 0.5], ["C", "1d", 0.5, 0.5, 0.5]]}}, "values": {"formation_energy_eV_per_atom": -0.289, "energy_above_hull_meV_per_atom": 12, "cohesive_energy_eV_per_atom": 6.08, "band_gap_eV": 0.0, "states_at_fermi_level_per_eV_per_atom": 0.4, "unenhanced_sommerfeld_coefficient_mJ_per_K2_per_mol_of_atoms": 0.95, "density_g_per_cm3": 8.36, "volume_Å3_per_atom": 12.63, "magnetic_order": "antiferromagnetic", "kind_of_order_is_decided_in_this_method": true, "net_moment_μB_per_formula_unit": 0.0, "dimensions_of_bonding": 3, "is_polar": false, "nearest_neighbours_Å": {"Co–C": 1.9, "Ru–C": 2.04, "Sc–Ru": 2.79}, "neighbours": {"Sc": "8 Ru at 2.79 Å and 4 Co at 2.89 Å [cuboctahedron]", "Co": "2 C at 1.90 Å (180° apart), 8 Ru at 2.79 Å and 4 Sc at 2.89 Å", "Ru": "2 C at 2.04 Å (180° apart), 4 Sc at 2.79 Å, 4 Co at 2.79 Å and 4 Ru at 2.89 Å", "C": "2 Co at 1.90 Å and 4 Ru at 2.04 Å [CCo₂Ru₄ octahedron]"}, "shortest_distances_of_other_pairs_Å": {"Sc–Sc": 3.79, "Co–Co": 3.79}, "lowest_mixture_of_other_formulas": [{"formula": "ScRu3C", "space_group": "Pm-3m", "share_of_atoms": 0.556, "formation_energy_eV_per_atom": -0.305, "structure_is_from": "the Materials Project"}, {"formula": "Co", "share_of_atoms": 0.2}, {"formula": "Sc3RuC4", "space_group": "C2/m", "share_of_atoms": 0.178, "formation_energy_eV_per_atom": -0.589, "structure_is_from": "the Materials Project"}, {"formula": "ScRu2", "space_group": "P6_3/mmc", "share_of_atoms": 0.067, "formation_energy_eV_per_atom": -0.404, "structure_is_from": "the Materials Project"}], "energy_above_that_mixture_meV_per_atom": 12}, "notes_on_the_results": {"notes": ["The formation energy is relative to hcp Sc (ferromagnetic in r²SCAN, unlike the real metal; the moments lower it by about 40 meV per atom), ferromagnetic fcc Co (lower in r²SCAN than its usual form), hcp Ru and graphite.", "Only some starts reach its moments, and DFT often gives such a metal moments that the real one lacks, so this one's may not be real."]}, "run_times": {"relaxation_and_ground_state": ["The learned potential PET-OMat, first guess at the structure, which DFT may not use (5 atoms): 7 s on 4 vCPUs (Intel Xeon).", "r²SCAN single point, 17 runs: from 6 s (5 atoms, 490 k-points, light settings) to 29 s (10 atoms, 648 k-points, spin-polarised) on 4 vCPUs (AMD EPYC), summing to 3.6 min.", "r²SCAN relaxation, 4 runs (5 atoms, 588 k-points, spin-polarised, 5 steps): 16 to 22 s each on 4 vCPUs (AMD EPYC), summing to 75 s.", "r²SCAN relaxation, 2 runs (10 atoms, spin-polarised, 5 steps): 9 s (294 k-points) and 13 s (300 k-points) on 16 vCPUs (AMD EPYC).", "r²SCAN single point with band energies (10 atoms, 648 k-points, bands at 165 k-points, spin-polarised): 16 s on 16 vCPUs (AMD EPYC).", "Together these used 30 vCPU-minutes."]}}